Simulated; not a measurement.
{"formula": "Bi2CuO4", "space_group": "P4/ncc", "property": "band gap", "method": {"name": "HSE06, without phonons or spin–orbit coupling, but for the values that name the coupling", "program": "dft", "known_error": "In our tests on nine magnetic oxides of copper, HSE06's gap was always wider than the measured one, by 1.4 eV on average."}, "notes": ["HSE06's band edges were sought on its k-mesh, at points where the ground state's bands lie at or near their edges, and where its own levels pointed to a narrower gap. So a place that symmetry doesn't fix is usually taken from those bands, and is only rough.", "Excitations within a partly filled d shell can absorb light far below this gap.", "That is with the moments along c, and is only an estimate, since a magnet's band edges may be other states in the two methods.", "Coordinates of k are in the reciprocal axes of the conventional cell.", "The remaining notes are on the crystal's structure and ground state.", "r²SCAN can choose the wrong magnetic order, or give one to a crystal that really has none."], "values": {"band_gap_eV": 3.09, "gap_type": "indirect", "valence_top_at": "X", "conduction_bottom_at": "near k = (0.49, 0, 0.38)", "least_direct_gap_eV": 3.26, "least_direct_gap_at": "near k = (0.48, 0, 0.23)", "band_gap_with_spin_orbit_eV": 3.05, "sizes_of_the_largest_moments_within_atomic_spheres_μB": {"Cu": 0.7}}, "measured": ["The measured optical gap is 1.6 eV, the upper end of a range from 1.55 eV, at an unstated temperature, by surface photovoltage spectroscopy, on films in heterojunctions, taken here to be of the form with space group P4/ncc (Song et al., Chemical Science, 2020).", "A measured optical gap includes the effect of vibrations, which usually narrow it, by as much as 1 eV in the widest gaps. The exciton's binding lowers it too, and only some calculations include that. It can lie above a calculated one where the gap is indirect or forbidden, or where it is read from a Tauc plot, which depends on the kind of transition that is assumed.", "Measured: band gap 1.72 eV (JCPDS 84-1969 phase, powder, UV-vis diffuse reflectance).", "Measured: band gap 1.48 eV.", "Measured: band gap 1.75 eV.", "Measured: ordered moment 0.93 μB (for Cu, 1.5 K, neutron powder diffraction)."], "structure": {"origin_choice": 2, "cell": {"a": 8.497, "c": 5.849}, "sites": [["Bi", "8f", 0.0815, 0.9185, 0.25], ["Cu", "4c", 0.25, 0.25, 0.0772], ["O", "16g", 0.0488, 0.1439, 0.0895]], "relaxed_in": "r²SCAN", "starting_structure": "a measured one from the Crystallography Open Database"}, "ground_state": {"method": "r²SCAN", "program": "dft", "energy_above_hull_meV_per_atom": 0, "band_gap_eV": 1.32, "band_gap_with_spin_orbit_eV": 1.28, "magnetic_order": "antiferromagnetic"}, "notes_on_the_results": {"notes": ["The gap with spin–orbit coupling is HSE06's, less the 0.04 eV that the coupling takes from the gap in r²SCAN on this structure."]}, "run_times": {"this_property": ["HSE06 single point with band energies (28 atoms, 16 k-points, bands at 2 k-points, spin-polarised): 6.5 min on 16 vCPUs (AMD EPYC)."]}}